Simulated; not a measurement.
{"formula": "Sc5Mg2Pd2In", "space_group": "P4/mbm", "property": "orbital make-up of the electronic states", "method": {"name": "r²SCAN, with Löwdin's projections of the states", "program": "our DFT code", "known_error": "In our tests on 61 crystals, our DFT code and VASP agreed within 0.05 eV on a centre and 1 point on a share nine times in ten, but another choice of orbitals often changes a share by 10 to 60% of itself, and typically moves a centre by 0.1 eV, or by 0.3 for an early metal's d and 0.7 for a metal's p."}, "notes": ["Our DFT code projects the states on free atoms' orbitals, made orthogonal by Löwdin's method, and our own script averages over energy, so counts and shares are approximate.", "A shell's centre is the mean energy of the middle 80% of its filled states, over all its element's atoms, and its marks are the means around their 10% and 90% points. Its count includes its share of the bonds, so a formally empty shell has one too.", "Energies are from the Fermi level, and states are counted down to −12 eV, or −17 for Sc 3d, In 5s and In 5p. A shell may have gaps between its marks, so its centre is a mean and needn't be a level. Weight in a distant band can pull a mark far out, and the centre too.", "Densities of states are of both spins, and are converged to about 5%, except beside narrow peaks and in dips. Those at the Fermi level are averaged over about 0.1 eV, so beside a steep edge they take in its tail.", "The rest of the states lies in shells that aren't named, such as most elements' outer s, or in no orbital, as between the atoms. Most metals' empty p shells aren't projected on, so their neighbours' counts and shares take in part of that weight.", "The d shell of Sc is wide enough to take in part of the neighbours' states, so its weight in the filled states and at the Fermi level can be too high.", "These states are calculated without spin–orbit coupling, which would split In 5p."], "values": {"filled_shells": {"Sc 3d": {"electrons_per_atom": 1.9, "centre_eV": -1.6, "lower_mark_eV": -4.3, "upper_mark_eV": -0.2}, "Pd 4d": {"electrons_per_atom": 9.2, "centre_eV": -4.03, "lower_mark_eV": -4.5, "upper_mark_eV": -3.4}, "In 5s": {"electrons_per_atom": 1.3, "centre_eV": -5.84, "lower_mark_eV": -7.3, "upper_mark_eV": -3.0}, "In 5p": {"electrons_per_atom": 2.9, "centre_eV": -2.03, "lower_mark_eV": -4.7, "upper_mark_eV": -0.6}}, "states_at_the_fermi_level_per_eV_per_atom": 0.73, "mean_states_per_eV_per_atom_in_ranges_from_the_fermi_level": {"−1.5 to 0 eV": 0.61, "−0.3 to 0 eV": 0.69, "0 to 0.3 eV": 0.91, "0 to 1.5 eV": 0.94}, "shares_at_the_fermi_level_percent": {"Sc 3d": 71, "In 5p": 5, "Pd 4d": 2, "the rest": 23}, "states_at_the_fermi_level_per_eV_per_atom_of_its_element": {"Sc 3d": 1.03, "Pd 4d": 0.055, "In 5s": 0.009, "In 5p": 0.35}}, "structure": {"cell": {"a": 11.391, "c": 3.454}, "sites": [["Sc", "2c", 0, 0.5, 0.5], ["Sc", "8j", 0.0685, 0.2053, 0.5], ["Mg", "4g", 0.1741, 0.6741, 0], ["Pd", "4g", 0.3725, 0.8725, 0], ["In", "2a", 0, 0, 0]], "relaxed_in": "r²SCAN", "starting_structure": "a calculated one from the Alexandria database"}, "ground_state": {"method": "r²SCAN", "program": "our DFT code", "energy_above_hull_meV_per_atom": 62, "magnetic_order": "none"}, "notes_on_the_results": {"notes": ["Within 1.5 eV of the Fermi level the density of states, per eV and atom and averaged over about 0.1 eV, is highest (1.53) at the upper end of that range. Within 1.5 eV of the Fermi level it is lowest (0.39) at −1.20 eV."]}, "run_times": {"this_property": ["Our DFT code, r²SCAN single point with density of states (20 atoms, 90 k-points, 684-point k-mesh for the density of states): 3.9 min on 16 vCPUs (Intel Xeon)."]}}